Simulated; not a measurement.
{"material": "amorphous Al₆₁Hf₃₉ oxide", "nominal_atomic_percent": {"Al": 22.63, "Hf": 14.47, "O": 62.89}, "how_its_cells_were_made": "The learned potential PET-MAD-S 1.6 cooled 6 melts of about 97 atoms (starting temperature 3900 to 4400 K) at 85 to 97 K/ps, with its pressure corrected to DFT's, to 45% of their starting temperature, and then to 300 K in a few ps. VASP, in r²SCAN+rVV10 without spin, then relaxed each glass's atoms and volume at 0 K. Springs kept the hot anions from pairing. So fast a quench leaves more disorder than a real glass has, and the composition may really crystallise or unmix.", "cell": "Number 5 of 6. One cell's values scatter about the glass's.", "atoms_in_the_cell": {"Al": 22, "Hf": 14, "O": 61}, "structure": {"method": "A learned potential's quench, last relaxed in r²SCAN+rVV10 by our DFT code.", "cubic_cell_side_angstrom": 10.436, "positions_angstrom": {"Al": [[8.46, 2.13, 3.92], [0.03, 4.99, 0.65], [7.75, 3.48, 1.42], [2.5, 5.98, 2.28], [10.2, 4.8, 3.3], [10.2, 8.0, 3.02], [6.25, 4.85, 5.44], [6.33, 7.61, 9.18], [0.9, 1.36, 7.4], [8.55, 10.38, 8.37], [10.23, 9.03, 6.86], [7.14, 2.32, 6.67], [2.06, 2.91, 9.85], [6.21, 7.48, 6.57], [9.92, 3.95, 5.94], [8.0, 6.93, 4.27], [4.09, 6.1, 4.54], [6.6, 4.65, 9.68], [4.02, 0.18, 5.19], [2.23, 8.23, 4.12], [0.56, 0.29, 4.6], [5.75, 1.08, 2.69]], "Hf": [[2.76, 0.84, 2.24], [4.31, 8.46, 1.56], [9.21, 6.76, 8.56], [3.66, 5.98, 9.76], [7.87, 9.01, 1.26], [9.29, 3.25, 8.8], [3.89, 9.53, 8.39], [6.29, 1.45, 9.83], [4.07, 2.89, 7.66], [1.6, 5.94, 6.71], [2.33, 3.17, 4.87], [1.12, 8.43, 0.09], [7.57, 9.97, 4.6], [4.93, 3.89, 2.3]], "O": [[3.82, 7.23, 3.15], [8.46, 8.5, 3.38], [9.21, 4.37, 1.72], [0.81, 4.83, 4.97], [10.34, 4.88, 7.55], [6.84, 8.07, 5.08], [5.15, 6.18, 6.01], [5.57, 5.05, 3.83], [5.58, 0.14, 4.37], [0.04, 7.31, 6.85], [6.45, 4.6, 1.0], [8.31, 4.97, 9.33], [2.39, 2.13, 0.88], [0.53, 8.95, 4.38], [7.48, 1.52, 5.22], [5.7, 8.6, 7.82], [0.68, 2.58, 6.15], [0.1, 6.52, 10.18], [7.82, 5.54, 5.31], [2.95, 4.25, 6.54], [3.7, 9.55, 6.5], [7.28, 0.16, 2.47], [8.05, 2.6, 10.33], [9.47, 6.39, 3.45], [9.41, 3.51, 4.25], [2.2, 1.98, 8.36], [7.15, 2.73, 2.89], [0.48, 3.7, 9.95], [1.09, 4.9, 2.04], [9.4, 0.64, 3.97], [9.94, 8.75, 1.36], [2.03, 9.35, 9.05], [2.65, 7.0, 5.35], [5.57, 5.97, 9.2], [8.54, 3.32, 6.92], [5.85, 3.26, 8.88], [5.58, 2.16, 1.11], [5.77, 3.4, 6.33], [8.61, 9.72, 6.52], [4.6, 10.4, 1.79], [7.46, 6.94, 7.67], [1.39, 7.3, 2.85], [2.2, 9.57, 1.36], [7.82, 7.61, 10.12], [9.73, 8.93, 8.65], [3.53, 1.79, 5.9], [4.61, 0.95, 8.73], [9.89, 1.27, 8.44], [2.57, 6.63, 8.29], [7.27, 1.18, 7.97], [2.96, 9.86, 3.98], [4.68, 8.2, 9.99], [4.2, 2.17, 3.22], [3.3, 4.04, 9.25], [7.57, 10.25, 10.01], [3.75, 5.07, 1.24], [6.2, 8.07, 1.8], [0.85, 10.38, 6.38], [2.62, 7.12, 0.68], [3.13, 4.74, 3.72], [1.52, 1.57, 3.78]]}}, "density": {"method": "The volume that VASP's r²SCAN+rVV10 gave after the learned potential's quench.", "known_error": "It was 4% from the measured density (root mean square) in 45 oxide glasses and dense films.", "g_per_cm3": 5.94}, "thermal_conductivity": {"method": "Calculated by the harmonic theory of Allen and Feldman, in r²SCAN+rVV10 without spin, by our plane-wave PAW DFT code. That relaxed the cell's atoms again at its volume, to 0.003 eV/Å, and found its force constants by perturbation theory, at 500 eV and Γ. They were interpolated to 4×4×4 wavevectors, with the long-ranged forces of the Born charges. A mode's diffusivity sums its couplings to the others by the heat flux, and we gave that sum's delta function a Gaussian's standard deviation of 1.4 meV, which is four spacings of the lower half of the modes. The modes have Bose–Einstein statistics, and the structure is frozen at every temperature. Anharmonicity, the long free paths of sound waves, any electrons' heat and a film's interfaces are left out.", "known_error": "It usually reads low, and it failed its check on films. For about 55 bulk oxide glasses at room temperature, it gave a median 0.8 of the measured value, and 0.65 to 1.1 for eight in ten. About a quarter of those were measured as diffusivities, which we multiplied by our own heat capacities. For 19 oxide and nitride films the median was 0.8 too, but that range was 0.5 to 1.6, and it predicted the changes between one laboratory's films no better than assuming none. In–Zn and In–Ga–Zn oxides read 0.45 to 0.75, and no oxide of Hf or Zr could be checked. Other temperatures are nearly unchecked, and the cold values can be much lower still, as Si₃N₄'s was at 100 K.", "at_300_k_w_per_m_k": 0.941, "along_x_y_and_z_at_300_k_w_per_m_k": [0.951, 0.944, 0.929], "by_temperature_w_per_m_k": {"100 K": 0.402, "150 K": 0.594, "200 K": 0.744, "250 K": 0.857, "300 K": 0.941, "400 K": 1.05, "500 K": 1.11, "600 K": 1.15}}, "dielectric_response": {"method": "Perturbation theory in r²SCAN+rVV10 by our DFT code, on a shifted 2×2×2 mesh, with the ions' part from the harmonic modes at Γ. One soft mode can dominate that part in a cell.", "known_error": "These weren't themselves checked against measurements. In 356 oxide cells both constants were a median 2% above those of a method in VASP, whose static constant erred by about 25% against measured oxides. That one was 1.6 to 1.8 times too high for five of nine films with much La or Zr, and only 0.4 to 0.6 of the four highest measured constants, those of Nb₂O₅, SrTa₂O₆, LaLuO₃ and a bismuth borate.", "electronic_dielectric_constant": 3.44, "static_dielectric_constant": 13.7, "mean_born_charges_e": {"Al": 2.88, "Hf": 4.73, "O": -2.12}}, "run_times": ["r²SCAN+rVV10 relaxation, perturbation theory with a field and Allen–Feldman sums in our DFT code (97 atoms): 649 s on 16 vCPUs (AMD EPYC)."]}